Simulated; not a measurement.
{"series": "MoCl3*, on the clean faces of conductors", "what_changes": "the face", "about": "These values are gathered from the members' own records, and the series may have further members that aren't given here. A pair of members is compared in the methods that have both. The methods disagree on it if two put it in opposite orders, each by more than any stated margin, and it's otherwise too close to tell if one is within that margin. Signs are counted likewise. A percentage is null where the mean size is within the margin. Agreement between methods doesn't show that they're right.", "quantities": [{"quantity": "the energy of MoCl3(g) → MoCl3*, in eV", "methods_and_checks": ["Plane-wave PAW DFT. rev-vdW-DF2 made the structures and vibrations, from starts that learned potentials proposed, and r²SCAN+rVV10, optB88-vdW and RPBE are single points on those structures. optB88-vdW is close kin to rev-vdW-DF2, so their agreement shows little, and RPBE has no dispersion, so it binds large fragments too weakly. A star marks what is adsorbed. Each fragment is alone in its cell on a clean face, where a film that grows is crowded and rough. Energies are electronic, with no zero-point energy unless they say so. Against 9 binding energies of H, O and small molecules on Ru, Rh and Ir, derived from measurements, the mean absolute error was 0.33 eV (29% of the mean size) in rev-vdW-DF2, 0.49 (43%) in r²SCAN+rVV10, 0.33 (29%) in optB88-vdW and 0.29 (25%) in RPBE. In rev-vdW-DF2, all of them were too strong. RPBE's error is mostly that of NH₃ and two alkanes, which it binds too weakly or not at all. In rev-vdW-DF2, 7 differences between them of over 0.2 eV (0.61 on average) were 25% off, and 100% had the right sign. So rev-vdW-DF2 missed our pass mark (0.2 eV and 25%, with differences under 50% off and 85% right in sign). Trends between faces are barely tested. No measured case had a halogen, a precursor or a large ligand, or was on Mo or a compound. In all 26 whole reactions that were checked against tabulated enthalpies (of metal halides, carbonyls and RuO₄), all four methods put the way from the gaseous precursor to the film too far uphill, by a mean 1.6 to 1.9 eV a molecule (47% to 57% of the mean size). Their spread doesn't show this error, and how it's shared among the steps is unknown."], "members": [{"member": "Mo(110)", "note": "In DFT 4 of its 5 starts didn't stay whole, and the lowest of those became MoCl2* + Cl*, so this minimum may be a high and short-lived one, whose energy is no guide to how strongly the face binds it.", "rev-vdW-DF2": -4.92, "r²SCAN+rVV10": -4.88, "optB88-vdW": -4.83, "RPBE": -3.21}, {"member": "Mo(111)", "note": "In DFT 2 of its 4 starts didn't stay whole, and the lowest of those became MoCl2* + Cl*, so this minimum may be a high and short-lived one, whose energy is no guide to how strongly the face binds it.", "rev-vdW-DF2": -7.2, "r²SCAN+rVV10": -7.29, "optB88-vdW": -7.07, "RPBE": -5.65}, {"member": "Mo₃Si(110)", "rev-vdW-DF2": -4.22, "r²SCAN+rVV10": -3.88, "optB88-vdW": -4.09, "RPBE": -2.47}, {"member": "Mo₅Si₃(110)", "rev-vdW-DF2": -4.93, "r²SCAN+rVV10": -4.78, "optB88-vdW": -4.79, "RPBE": -3.22}, {"member": "hexagonal MoSi₂(10-11)", "note": "It moves an atom of the slab by 0.91 Å, so it doesn't simply lie on the face as that was cut. In DFT 2 of its 5 starts didn't stay whole, and the lowest of those became MoCl2* + Cl*, so this minimum may be a high and short-lived one, whose energy is no guide to how strongly the face binds it.", "rev-vdW-DF2": -3.82, "r²SCAN+rVV10": -3.58, "optB88-vdW": -3.75, "RPBE": -2.06}, {"member": "tetragonal MoSi₂(110)", "rev-vdW-DF2": -4.8, "r²SCAN+rVV10": -4.8, "optB88-vdW": -4.72, "RPBE": -3.1}, {"member": "tetragonal MoSi₂(112)", "note": "In DFT 1 of its 3 starts didn't stay whole, and the lowest of those became MoCl2* + Cl*, so this minimum may be a high and short-lived one, whose energy is no guide to how strongly the face binds it.", "rev-vdW-DF2": -4.87, "r²SCAN+rVV10": -4.8, "optB88-vdW": -4.7, "RPBE": -3.46}, {"member": "β-Mo₂N(001)", "note": "In DFT 1 of its 3 starts didn't stay whole, and the lowest of those became MoCl2* + Cl*, so this minimum may be a high and short-lived one, whose energy is no guide to how strongly the face binds it.", "rev-vdW-DF2": -5.31, "r²SCAN+rVV10": -5.34, "optB88-vdW": -5.29, "RPBE": -3.41}], "agreement": {"margin": 0.05, "all methods but RPBE": {"on_each_member's_sign": {"agree": 8, "disagree": 0}, "on_each_pair's_order": {"agree": 23, "disagree": 0, "too_close_to_tell": 5}}, "all methods": {"on_each_member's_sign": {"agree": 8, "disagree": 0}, "on_each_pair's_order": {"agree": 22, "disagree": 2, "too_close_to_tell": 4}}, "r²SCAN+rVV10 against rev-vdW-DF2": {"on_each_member's_sign": {"agree": 8, "disagree": 0}, "on_each_pair's_order": {"agree": 23, "disagree": 0, "too_close_to_tell": 5}, "mean_difference": 0.09, "mean_absolute_difference_as_percent_of_the_mean_size": 2.4, "mean_absolute_difference_in_changes_between_members_as_percent_of_their_mean_size": 16.4}, "optB88-vdW against rev-vdW-DF2": {"on_each_member's_sign": {"agree": 8, "disagree": 0}, "on_each_pair's_order": {"agree": 25, "disagree": 0, "too_close_to_tell": 3}, "mean_difference": 0.104, "mean_absolute_difference_as_percent_of_the_mean_size": 2.1, "mean_absolute_difference_in_changes_between_members_as_percent_of_their_mean_size": 5.4}, "RPBE against rev-vdW-DF2": {"on_each_member's_sign": {"agree": 8, "disagree": 0}, "on_each_pair's_order": {"agree": 24, "disagree": 1, "too_close_to_tell": 3}, "mean_difference": 1.69, "mean_absolute_difference_as_percent_of_the_mean_size": 33.7, "mean_absolute_difference_in_changes_between_members_as_percent_of_their_mean_size": 15.7}}}]}